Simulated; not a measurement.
{"formula": "In4(P2S6)3", "space_group": "P2_1/c", "property": "the gap and the moments in a hybrid functional", "method": {"name": "a hybrid functional, starting from the crystal as relaxed in r²SCAN+rVV10", "program": "dft", "settings": {"hybrid": "PBE0"}, "run_in": "PBE0", "as_run": ["The DFT code calculated the crystal as relaxed in r²SCAN+rVV10, with no atom moved, in PBE0, which has 25% exact exchange at every range, with the rest of exchange and correlation from PBE."], "in_general": "Bands and any moments are made self-consistent in the hybrid from the ground state's magnetic order, with atoms held and without spin–orbit coupling. The less a crystal screens, the more exact exchange it needs. In our tests against 125 nonmagnetic solids' measured gaps, HSE06 was mostly nearer where PBE0 gave under 5 eV, which averaged 0.5 too wide. PBE0 was nearer above. Beyond 6.5 eV both fell short. The DFT code gives the levels and the moments, and our own scripts find the band edges among them."}, "notes": ["The DFT code calculated the crystal as relaxed in r²SCAN+rVV10, with no atom moved, in PBE0, which has 25% exact exchange at every range, with the rest of exchange and correlation from PBE."], "values": {"band_gap_by_PBE0_in_eV": 3.23}, "structure": {"cell": {"a": 6.854, "b": 10.537, "c": 18.248, "beta": 107.34}, "sites": [["In", "4e", 0.0004, 0.1497, 0.3242], ["In", "4e", 0.002, 0.179, 0.0107], ["P", "4e", 0.1691, 0.0085, 0.8533], ["P", "4e", 0.1711, 0.5129, 0.6861], ["P", "4e", 0.1704, 0.0035, 0.516], ["S", "4e", 0.2463, 0.5057, 0.584], ["S", "4e", 0.2469, 0.5107, 0.9184], ["S", "4e", 0.2465, 0.1739, 0.9158], ["S", "4e", 0.2538, 0.0183, 0.7571], ["S", "4e", 0.2517, 0.6579, 0.0818], ["S", "4e", 0.2587, 0.6523, 0.4136], ["S", "4e", 0.2581, 0.6734, 0.7459], ["S", "4e", 0.2601, 0.1487, 0.2448], ["S", "4e", 0.2606, 0.1554, 0.5851]], "relaxed_in": "r²SCAN+rVV10", "starting_structure": "a measured one from the Crystallography Open Database"}, "notes_on_the_results": {"notes": ["Band gap (PBE0): 3.23 eV, indirect, from the zone-boundary point k = (0.5, 0, 0) to Γ. The least direct gap is 3.31 eV, at Γ. r²SCAN+rVV10's own gap is 1.93 eV, and its least direct gap is 2.00 eV. Here k is in the reciprocal axes of the conventional cell."]}, "run_times": {"this_calculation": ["PBE0 single point with band energies (56 atoms, 4 k-points, bands at 7 k-points): 7.3 min on 32 vCPUs (Intel Xeon)."]}}